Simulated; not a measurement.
{"formula": "Na3ScPu2Se6", "space_group": "C2/m", "property": "magnetic ground state among collinear orders", "method": {"name": "r²SCAN+rVV10", "program": "dft", "known_error": "On compounds of Ce, Yb and the actinides in our tests, it told rightly whether a magnet has a net moment or is an antiferromagnet in 29 of 41, and gave moments to 30 of 43 that have no magnetic order."}, "notes": ["The moments are spins alone, and a site's is that within a sphere whose radius is about 0.4 of its atom's shortest bond.", "A label such as Se1 counts that element's sites, in the structure's order.", "The values with spin–orbit coupling rest on a further run, with no atom moved and the spins started along c. All the others leave it out. A small change in an actinide's spin doesn't show that the coupling matters little.", "A partly filled 5f shell has several states in r²SCAN, and a calculation can end in one that is up to 0.1 eV per atom above the lowest, with another gap and another ranking of the magnetic orders.", "The moments on plutonium are the spins alone, without the orbital moment, which opposes the spin and is usually as large or larger. The real moments on plutonium, and their order, may be quite different, or they may vanish. With five 5f electrons plutonium's real moment is about 1 μB at most, and with six it is zero, so a larger spin here doesn't mean a larger real moment.", "r²SCAN puts the filled 5f levels of plutonium too high and the empty ones too low, so the real gap may be much wider than r²SCAN's."], "caution": "Some of these results are doubtful; see the notes after them.", "values": {"magnetic_order": "ferromagnetic", "kind_of_order_is_decided_in_this_method": false, "net_moment_μB_per_formula_unit": 10.0, "magnetisation_T": 0.39, "site_moments_μB": {"Sc": 0.03, "Pu": 4.8, "Se1": -0.05, "Se2": -0.04}, "with_spin_orbit": {"sizes_of_spin_moments_μB": {"Pu": 4.62}, "net_spin_moment_μB_per_formula_unit": 9.7}, "without_it_on_the_same_k_points": {"sizes_of_spin_moments_μB": {"Pu": 4.8}, "net_spin_moment_μB_per_formula_unit": 10.0}, "list_of_orders": [{"order": "spins opposed in none of the Pu–Pu pairs at 4.13 Å and all at 7.22 Å", "energy_meV_per_magnetic_atom": -0.1}, {"order": "parallel spins", "energy_meV_per_magnetic_atom": 0}, {"order": "spins opposed in 1/3 of the Pu–Pu pairs at 4.13 Å and all at 7.22 Å", "energy_meV_per_magnetic_atom": 0.4}, {"order": "spins opposed in 1/3 of the Pu–Pu pairs at 4.13 Å and none at 7.22 Å", "energy_meV_per_magnetic_atom": 0.5}, {"order": "spins opposed in all of the Pu–Pu pairs at 4.13 Å and half at 7.22 Å", "energy_meV_per_magnetic_atom": 8.7}]}, "structure": {"cell": {"a": 7.116, "b": 12.449, "c": 7.226, "beta": 109.45}, "sites": [["Na", "2a", 0, 0, 0], ["Na", "4g", 0, 0.3302, 0], ["Sc", "2d", 0, 0.5, 0.5], ["Pu", "4h", 0, 0.1661, 0.5], ["Se", "4i", 0.2609, 0, 0.7308], ["Se", "8j", 0.235, 0.342, 0.731]], "relaxed_in": "r²SCAN+rVV10", "starting_structure": "a calculated one from the Alexandria database"}, "ground_state": {"method": "r²SCAN+rVV10", "program": "dft", "energy_above_hull_meV_per_atom": 10}, "notes_on_the_results": {"notes": ["By their coarse meshes of k-points, the list's energies can be several meV off.", "The magnetic order is undecided, since the lowest states are too close to rank with confidence. One of them has opposed spins and no net moment, and the values are for another.", "This is the lowest state found from 13 collinear starts. The list's distances and energies, per Pu, are from rougher runs with fewer k-points, on the structure relaxed from parallel spins. With the full k-points, and relaxed only where that promised a gain, the best other state lies 0.1 meV per Pu higher. In the rougher runs, an opposed order at +3.2 meV per Pu has a gap in r²SCAN+rVV10 that is 0.33 eV wider than parallel spins'. The list leaves out further states, from +3.2 up."]}}